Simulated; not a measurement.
{"formula": "CuAlS2", "space_group": "I-42d", "property": "relaxed structure and ground state", "method": {"name": "r²SCAN0", "program": "dft", "in_general": "The crystal is relaxed with density functional theory in a plane-wave PAW code, using r²SCAN0, a hybrid of r²SCAN with a quarter of exact exchange, with spin. DFT starts from a learned potential's guess (PET-MAD or PET-OMat) where that lies near the starting structure, and from the starting structure too where the guess goes far. A few collinear magnetic orders are tried wherever a moment survives, and the relaxation keeps the starting symmetry unless such an order lowers it. All this is at 0 K, for perfectly ordered crystals, without zero-point energy, spin–orbit coupling, a Hubbard U or long-range dispersion forces. Here r²SCAN relaxes each crystal first and searches its magnetic orders. r²SCAN0 then relaxes it again on a coarser k-mesh, and its energy is corrected to the usual mesh by the change that r²SCAN shows between the two. In HSE06, where we tested it, that leaves an error of about 2 meV per atom in an insulator, and up to 20 in a metal. Where both functionals give a crystal no moments and a gap of over 0.15 eV, and r²SCAN shows that the coarser mesh displaces its structure, that is corrected in the same way."}, "structure": {"cell": {"a": 5.319, "c": 10.441}, "sites": [["Cu", "4a", 0, 0, 0], ["Al", "4b", 0, 0, 0.5], ["S", "8d", 0.2618, 0.25, 0.125]], "relaxed_in": "r²SCAN0", "starting_structure": "a measured one from the Crystallography Open Database", "before_relaxation": {"space_group": "I-42d", "cell": {"a": 5.334, "c": 10.444}, "sites": [["Cu", "4a", 0, 0, 0], ["Al", "4b", 0, 0, 0.5], ["S", "8d", 0.268, 0.25, 0.125]]}}, "values": {"volume_Å3_per_atom": 18.47, "density_g_per_cm3": 3.48, "formation_energy_eV_per_atom": -1.098, "band_gap_eV": 4.12, "least_direct_gap_eV": 4.12, "magnetic_order": "none"}, "measured": ["Measured at an unlisted temperature: a = 5.334 Å and c = 10.444 Å (Brandt et al., Solid State Communications, 1973; COD 9009930). The relaxed volume is 0.6% smaller. In the measured cell, the relaxed fractional coordinates put every atom within 0.04 Å of its measured place."], "notes_on_the_results": {"notes": ["Relaxed CuAlS₂: space group I-42d, 8 atoms in the primitive cell, 18.47 Å³ per atom, 3.48 g/cm³", "Neighbours: Cu has 4 S at 2.33 Å [CuS₄ tetrahedron]. Al has 4 S at 2.25 Å [AlS₄ tetrahedron]. S has 2 Al at 2.25 Å and 2 Cu at 2.33 Å. The shortest Cu–Cu distance is 3.73 Å, Cu–Al 3.73 Å and Al–Al 3.73 Å.", "Formation energy: −1.098 eV per atom, from fcc Cu (space group Fm-3m), fcc Al (space group Fm-3m) and orthorhombic S₈ (space group Fddd).", "Magnetism: no moments.", "r²SCAN had relaxed the crystal to 18.36 Å³ per atom.", "Band gap (r²SCAN0): 4.12 eV, direct, at Γ. On this structure r²SCAN's gap is 2.31 eV, and direct."]}, "run_times": {"this_calculation": ["r²SCAN single point, 4 runs (8 atoms): from 5 s (245 k-points) to 14 s (75 k-points, spin-polarised) on 4 vCPUs, summing to 33 s.", "r²SCAN relaxation (8 atoms, 75 k-points, 4 steps): 14 s on 4 vCPUs (Intel Xeon).", "r²SCAN0 relaxation (8 atoms, 32 k-points, 4 steps): 2.5 min on 16 vCPUs (Intel Xeon).", "r²SCAN single point with band energies, 2 runs (8 atoms, 75 k-points): 6 s (bands at 11 k-points) and 14 s (bands at 61 k-points) on 4 vCPUs (Intel Xeon).", "r²SCAN0 single point with band energies (8 atoms, 75 k-points, bands at 2 k-points): 31 s on 16 vCPUs (AMD EPYC).", "Together these used 52 vCPU-minutes."]}}